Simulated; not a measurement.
{"formula": "Sr3Pd3In8", "space_group": "Immm", "property": "electric field gradients and quadrupole couplings", "method": {"name": "r²SCAN", "program": "our DFT code", "known_error": "In our tests on 74 crystals, 83 quadrupole couplings of various elements lay typically 10% from the measured ones, and within 25% four times in five, though small ones can be far off."}, "notes": ["The gradients are for atoms at rest. Vzz is the tensor's principal value of largest size. A coupling is the size of eQVzz/h, for the isotope's tabulated quadrupole moment Q (Stone, IAEA, INDC(NDS)-0833, 2021). A site's number counts its element's sites in the structure's order.", "Spin–orbit coupling is left out, which can move the gradients at and beside In. In our tests it moved some heavy elements' by next to nothing, and Bi's in Bi₂Se₃ by over half."], "caution": "Some of these results are doubtful; see the notes after them.", "structure": {"cell": {"a": 4.703, "b": 11.047, "c": 13.568}, "sites": [["Sr", "2a", 0, 0, 0], ["Sr", "4i", 0, 0, 0.3358], ["Pd", "2d", 0.5, 0, 0.5], ["Pd", "4h", 0, 0.2407, 0.5], ["In", "8l", 0, 0.2866, 0.1132], ["In", "8l", 0, 0.3628, 0.3243]], "relaxed_in": "r²SCAN", "starting_structure": "a calculated one from the Alexandria database"}, "values": {"sites": {"Sr1": {"Vzz_1e21_V_per_m2": -3.54, "asymmetry": 0.75, "isotope": "87Sr", "quadrupole_coupling_size_MHz": 26.1, "highest_NQR_line_MHz": 4.15}, "Sr2": {"Vzz_1e21_V_per_m2": -2.64, "asymmetry": 0.0, "isotope": "87Sr", "quadrupole_coupling_size_MHz": 19.5, "highest_NQR_line_MHz": 3.25}, "Pd1": {"Vzz_1e21_V_per_m2": -5.71, "asymmetry": 0.98, "isotope": "105Pd", "quadrupole_coupling_size_MHz": 91.1, "highest_NQR_line_MHz": 24.2}, "Pd2": {"Vzz_1e21_V_per_m2": 5.33, "asymmetry": 0.28, "isotope": "105Pd", "quadrupole_coupling_size_MHz": 85.1, "highest_NQR_line_MHz": 25.2}, "In1": {"Vzz_1e21_V_per_m2": 3.58, "asymmetry": 0.91, "Vzz_axis": "at 40° to its shortest bond (to Pd)", "isotope": "115In", "quadrupole_coupling_size_MHz": 66.8, "highest_NQR_line_MHz": 10.3}, "In2": {"Vzz_1e21_V_per_m2": -10.4, "asymmetry": 0.42, "Vzz_axis": "towards a neighbouring Pd", "isotope": "115In", "quadrupole_coupling_size_MHz": 193, "highest_NQR_line_MHz": 31.8}}}, "ground_state": {"method": "r²SCAN", "program": "our DFT code", "energy_above_hull_meV_per_atom": 43, "magnetic_order": "none"}, "notes_on_the_results": {"notes": ["By Löwdin's projections, In1's p orbital along the axis of Vzz holds 0.69 electrons, and the two across it 0.77 each on average; In2's p orbital along the axis of Vzz holds 0.76 electrons, and the two across it 0.66 each on average. These counts move charge from anions to cations, so they compare only between sites with like neighbours, and to about 0.03 electron. In our tests an imbalance of under 0.2 electron followed the gradient poorly.", "The gradient at Pd1 and Pd2 is what is left of large parts that cancel. In our repeats of gradients over 0.3 × 10²¹ V/m² that passed our other checks, our DFT code's and VASP's sizes differed by over a quarter at 3 of 36 sites of Pd and 12 of 55 of Pt.", "At Sr1, Sr2, Pd1 and Pd2, a coarser mesh of k-points may change the gradient by up to a quarter, or by 0.04 × 10²¹ V/m² where it is small.", "Where the asymmetry is near 1, Vzz's sign and axis say little."]}, "run_times": {"this_property": ["Our DFT code, r²SCAN single point with electric field gradients, 2 runs (14 atoms): 12 s (288 k-points) and 27 s (576 k-points) on 16 vCPUs.", "Our DFT code, r²SCAN single point (14 atoms, 288 k-points): 21 s on 16 vCPUs (AMD EPYC).", "Together these used 16 vCPU-minutes."]}}